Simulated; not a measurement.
{"formula": "La4Zn2S", "space_group": "C2/m", "property": "a calculation that gave no result", "of": {"calculation": "the spins' linear response", "settings": {"transition": "Néel", "functional": "r2SCAN"}}, "method": {"name": "the spins' linear response, for the crystal as relaxed in r²SCAN", "program": "dft"}, "caution": "The crystal's structure or ground state is in some doubt; see the notes after the results.", "structure": {"cell": {"a": 13.605, "b": 4.163, "c": 9.015, "beta": 125.69}, "sites": [["La", "4i", 0.092, 0, 0.385], ["La", "4i", 0.3287, 0, 0.9179], ["Zn", "4i", 0.3908, 0, 0.3292], ["S", "2a", 0, 0, 0]], "relaxed_in": "r²SCAN", "starting_structure": "a calculated one from the Alexandria database"}, "ground_state": {"method": "r²SCAN", "program": "dft", "energy_above_hull_meV_per_atom": 69, "magnetic_order": "antiferromagnetic", "kind_of_order_is_decided_in_this_method": false}, "notes_on_the_results": {"notes": ["The calculation in r²SCAN gave no ordering temperature. The response couldn't be completed, as happens where a moment dies on the finer mesh or the state is unstable, so there are no values.", "The remaining notes are on the crystal's structure and ground state.", "The magnetic order is undecided, since the lowest states are too close to rank with confidence. Only some starts reach its moments, and DFT often gives such a metal moments that the real one lacks, so this one's may not be real."]}, "run_times": {"this_calculation": ["r²SCAN single point (14 atoms, 48 k-points, spin-polarised, light settings): 7 s on 16 vCPUs (AMD EPYC).", "r²SCAN single point with exchange couplings, stopped by an error (14 atoms, 240 k-points, spin-polarised): 3.0 min on 16 vCPUs (AMD EPYC).", "Together these used 50 vCPU-minutes."]}}